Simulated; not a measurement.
{"formula": "La6ZnN2", "space_group": "I4/mmm", "property": "electric field gradients and quadrupole couplings", "method": {"name": "r²SCAN+rVV10", "program": "dft", "known_error": "In our tests on 74 crystals, none a known magnet or with a U, 83 quadrupole couplings lay typically 10% from the measured ones, but small ones can be far off, and in four salts with nearly degenerate d orbitals Fe's Mössbauer splittings were mostly 1.6 to 3 times too large."}, "notes": ["The gradients are for atoms at rest. Vzz is the tensor's principal value of largest size. A coupling is the size of eQVzz/h, for the isotope's tabulated quadrupole moment Q (Stone, IAEA, INDC(NDS)-0833, 2021). A site's number counts its element's sites in the structure's order.", "The gradients are those of the magnetic state, whose order, uneven filling of the orbitals or slight distortion can give a site a gradient or an asymmetry that the structure's symmetry forbids. Where it makes a site's atoms differ, the largest is given. An NQR line leaves out the hyperfine field of that order, which would split it."], "caution": "Some of these results are doubtful; see the notes after them.", "structure": {"cell": {"a": 5.353, "c": 16.43}, "sites": [["La", "4e", 0, 0, 0.2472], ["La", "8g", 0, 0.5, 0.1044], ["Zn", "2a", 0, 0, 0], ["N", "4d", 0, 0.5, 0.25]], "relaxed_in": "r²SCAN+rVV10", "starting_structure": "a calculated one from the Alexandria database"}, "values": {"sites": {"La1": {"Vzz_1e21_V_per_m2": 36.0, "asymmetry": 0.0, "isotope": "139La", "quadrupole_coupling_size_MHz": 179, "highest_NQR_line_MHz": 38.4}, "La2": {"Vzz_1e21_V_per_m2": -9.68, "asymmetry": 0.89, "isotope": "139La", "quadrupole_coupling_size_MHz": 48.2, "highest_NQR_line_MHz": 9.45}, "Zn": {"Vzz_1e21_V_per_m2": 1.22, "asymmetry": 0.0, "isotope": "67Zn", "quadrupole_coupling_size_MHz": 3.59, "highest_NQR_line_MHz": 1.08}, "N": {"Vzz_1e21_V_per_m2": -1.58, "asymmetry": 0.0, "Vzz_axis": "along c (towards a neighbouring La)", "isotope": "14N", "quadrupole_coupling_size_MHz": 0.782, "highest_NQR_line_MHz": 0.587}}}, "ground_state": {"method": "r²SCAN+rVV10", "program": "dft", "energy_above_hull_meV_per_atom": 87, "magnetic_order": "ferromagnetic", "kind_of_order_is_decided_in_this_method": false}, "notes_on_the_results": {"notes": ["By Löwdin's projections, N's p orbital along the axis of Vzz holds 1.35 electrons, and the two across it 1.35 each on average. These counts move charge from anions to cations, so they compare only between sites with like neighbours, and to about 0.03 electron. In our tests an imbalance of under 0.2 electron followed the gradient poorly.", "At La1, La2 and Zn, a coarser mesh of k-points may change the gradient by up to a quarter, or by 0.04 × 10²¹ V/m² where it is small.", "Where the asymmetry is near 1, Vzz's sign and axis say little.", "The remaining notes are on the crystal's structure and ground state.", "The magnetic order is undecided, since a rougher run with opposed spins, which are slight within the atomic spheres, ended near or below parallel spins and wasn't followed up. DFT often gives a metal weak moments that the real one lacks, so this one's may not be real."]}, "run_times": {"this_property": ["r²SCAN+rVV10 single point with electric field gradients, 2 runs (9 atoms, spin-polarised): 39 s (800 k-points) and 75 s (1,728 k-points) on 16 vCPUs (AMD EPYC).", "r²SCAN+rVV10 single point (9 atoms, 392 k-points, spin-polarised): 34 s on 16 vCPUs (AMD EPYC).", "Together these used 39 vCPU-minutes."]}}